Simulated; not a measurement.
{"material": "amorphous W₅₆B₂₆Mg₁₈", "family": "amorphous metals", "design": {"base": "W", "second": "Mg", "second_percent": 18, "third": "B", "third_percent": 26, "fourth": null, "fourth_percent": 0}, "nominal_atomic_percent": {"B": 26.0, "Mg": 18.0, "W": 56.0}, "method": "One cell of this glass, which learned potentials quenched from the melt and DFT then relaxed. One cell's values scatter about the glass's. So fast a quench leaves more disorder than a real glass has, and the composition may really crystallise or unmix. VASP then calculated the cells in r²SCAN at one k-point, without spin. A cell counts as relaxed if no force is over 0.15 eV/Å. For the moduli, our DFT code relaxed the atoms of this cell further, to a tolerance of 0.01 eV/Å, in r²SCAN at one k-point, at VASP's volume and with spin treated as in VASP. No atom moved by more than 0.03 Å. Our DFT code then relaxed the atoms again under each of six strains, at ±1%. A cell gives no moduli if an atom then moves by over 0.15 Å. One k-point is coarse for a metal, so a finer mesh could move the moduli either way. The moduli are Voigt's averages, an upper bound. Neighbours are counted within the mean of their solid-angle shells (but within 0.4 Å of the sum of their covalent radii for a pair of B or P with B, Si, P or Ge), and their means are over the atoms. The mean bond length averages each kind of bond's median. The formation energy is from the elements' crystals and molecules, whose runs had their own cutoff and k-meshes, with no correction.", "check_against_measurements": {"summary": "Against measurements on amorphous metals, this method's mean error, and its root-mean-square error in a change, were: density 3% high and 9% (31 cases); Young's modulus 9% low and 17% (58 cases, and 2 with no value). Over amorphous materials of all sorts, they were 1% high and 2% for 50 bond lengths, and 1% high and 13% for 53 coordination numbers. No formation energy or thermal conductivity was compared. Magnetisations were compared almost only for alloys rich in Fe, Co and Ni. The spins start parallel, so a dilute alloy can keep a moment here and really be no ferromagnet, as Co₄₅Y₅₅ did, with 0.12 T. Moduli for which DFT relaxed the atoms under strain, as here, weren't compared with measurements. In those that were, a learned potential proposed how the atoms shift, which relaxes them less fully, and so gives stiffer values. So this record's method is probably further below measured moduli, on average, than that comparison shows.", "properties": {"density": {"bar": "missed, with an error in a change of 9%, against a bar of 5.5% and 80% for predicting no change", "least_change_taken_as_resolved": "10%"}, "Young's modulus": {"bar": "unchecked", "least_change_taken_as_resolved": "22%"}}}, "caution": "Some of these results are doubtful; see the notes after them.", "atoms_in_the_cell": {"B": 26, "Mg": 18, "W": 56}, "density_g_per_cm3": 12.739, "youngs_modulus_gpa": 169.317, "mean_coordination": 11.68, "mean_bond_length_angstrom": 2.707, "formation_energy_ev_per_atom": 0.235, "bulk_modulus_gpa": 170.84, "shear_modulus_gpa": 63.423, "failures": [], "structure_from_the_learned_potential": {"cubic_cell_side_angstrom": 11.32, "positions_angstrom": {"B": [[10.165, 9.947, 6.388], [0.903, 5.631, 9.992], [5.151, 3.796, 9.379], [6.518, 7.282, 10.945], [9.565, 1.714, 4.07], [0.164, 6.091, 8.374], [9.359, 0.697, 8.741], [7.88, 1.235, 7.039], [7.572, 4.324, 7.338], [7.899, 10.424, 1.119], [10.611, 8.85, 5.206], [3.68, 9.759, 6.616], [8.8, 1.323, 10.508], [6.677, 9.78, 3.512], [10.928, 1.628, 8.332], [0.063, 1.36, 4.548], [6.685, 2.813, 10.008], [8.358, 10.161, 2.849], [5.767, 11.241, 3.572], [7.026, 8.355, 6.492], [2.096, 8.755, 10.6], [5.337, 11.121, 10.643], [9.013, 4.868, 4.851], [6.288, 0.442, 6.914], [9.209, 7.071, 1.251], [9.78, 5.305, 1.301]], "Mg": [[4.358, 1.329, 2.093], [6.395, 4.717, 3.616], [4.94, 6.848, 1.468], [2.571, 6.661, 3.126], [5.291, 2.138, 5.025], [4.755, 5.882, 10.085], [2.829, 4.257, 1.781], [0.607, 8.452, 3.411], [1.255, 11.133, 2.456], [3.586, 10.087, 3.964], [2.074, 1.791, 0.52], [3.791, 0.845, 6.948], [1.183, 10.545, 5.828], [2.278, 2.965, 4.267], [3.867, 5.376, 5.276], [5.652, 7.6, 4.223], [1.244, 2.054, 6.626], [5.531, 3.653, 0.623]], "W": [[7.109, 2.015, 2.846], [6.152, 2.648, 7.749], [5.068, 10.285, 8.457], [10.927, 1.685, 10.557], [4.426, 1.756, 9.946], [8.042, 10.249, 7.406], [5.745, 10.022, 5.708], [0.625, 10.474, 11.025], [0.481, 3.794, 8.646], [7.368, 8.315, 1.779], [2.44, 6.432, 8.425], [9.24, 0.743, 1.796], [10.511, 6.632, 5.191], [3.193, 10.743, 10.892], [1.228, 5.149, 6.392], [2.459, 6.608, 0.036], [9.322, 10.461, 10.487], [11.253, 2.306, 2.445], [10.259, 10.765, 4.001], [9.091, 3.715, 2.827], [9.948, 5.354, 10.021], [0.391, 8.053, 7.087], [2.683, 3.968, 10.157], [7.748, 0.237, 4.677], [0.092, 7.953, 9.83], [2.574, 7.973, 5.799], [8.733, 6.443, 3.311], [8.728, 7.617, 10.505], [9.163, 7.847, 7.745], [2.886, 8.962, 1.408], [10.006, 9.206, 1.462], [6.884, 9.545, 10.568], [1.921, 1.039, 9.079], [3.345, 3.642, 7.647], [2.32, 9.518, 8.452], [4.317, 8.448, 10.227], [9.979, 0.974, 6.333], [5.331, 10.038, 1.571], [8.088, 2.963, 5.542], [11.079, 10.628, 8.387], [7.562, 6.217, 6.042], [8.605, 3.316, 0.199], [6.704, 7.671, 8.655], [7.025, 0.639, 9.172], [7.555, 5.662, 0.927], [9.701, 5.054, 7.175], [0.296, 4.111, 0.401], [6.855, 1.08, 0.392], [7.272, 5.011, 9.501], [5.482, 5.221, 7.435], [0.057, 6.907, 0.96], [0.097, 5.158, 3.095], [10.825, 3.501, 5.089], [4.654, 7.738, 7.191], [8.889, 2.881, 8.598], [8.386, 8.716, 4.702]]}}, "structure_relaxed_by_dft": {"cubic_cell_side_angstrom": 11.281, "positions_angstrom": {"B": [[10.125, 9.903, 6.34], [0.915, 5.656, 9.922], [5.117, 3.793, 9.4], [6.539, 7.132, 10.861], [9.509, 1.689, 4.015], [0.139, 6.123, 8.303], [9.27, 0.691, 8.631], [7.95, 1.277, 7.152], [7.569, 4.327, 7.372], [7.848, 10.369, 1.131], [10.586, 8.82, 5.129], [3.745, 9.755, 6.586], [8.699, 1.321, 10.484], [6.683, 9.749, 3.496], [10.892, 1.61, 8.299], [0.092, 1.34, 4.462], [6.595, 2.792, 10.028], [8.361, 10.1, 2.835], [5.74, 11.228, 3.558], [6.992, 8.358, 6.482], [2.141, 8.747, 10.495], [5.306, 10.954, 10.596], [8.848, 4.819, 4.84], [6.343, 0.52, 6.81], [9.19, 6.983, 1.254], [9.717, 5.209, 1.331]], "Mg": [[4.284, 1.31, 2.1], [6.353, 4.692, 3.687], [4.903, 6.784, 1.464], [2.553, 6.614, 3.175], [5.194, 2.122, 5.046], [4.713, 5.93, 10.009], [2.793, 4.312, 1.712], [0.634, 8.469, 3.357], [1.335, 11.2, 2.462], [3.592, 10.103, 3.974], [2.058, 1.879, 0.464], [3.861, 0.826, 7.073], [1.22, 10.552, 5.804], [2.193, 3.003, 4.149], [3.82, 5.339, 5.3], [5.654, 7.568, 4.224], [1.292, 2.05, 6.538], [5.49, 3.637, 0.663]], "W": [[6.959, 2.013, 2.855], [6.151, 2.675, 7.753], [5.172, 10.076, 8.389], [10.838, 1.654, 10.557], [4.396, 1.726, 9.909], [8.071, 10.269, 7.347], [5.764, 10.048, 5.653], [0.605, 10.468, 11.021], [0.499, 3.783, 8.572], [7.334, 8.227, 1.727], [2.451, 6.341, 8.279], [9.136, 0.77, 1.757], [10.442, 6.593, 5.147], [3.163, 10.783, 10.935], [1.203, 5.13, 6.323], [2.43, 6.655, 0.034], [9.283, 10.464, 10.443], [11.15, 2.328, 2.389], [10.264, 10.715, 3.963], [8.96, 3.664, 2.86], [9.92, 5.33, 9.978], [0.423, 8.07, 7.033], [2.722, 4.034, 10.095], [7.784, 0.217, 4.585], [0.154, 7.971, 9.797], [2.603, 7.97, 5.796], [8.706, 6.386, 3.316], [8.738, 7.549, 10.489], [9.186, 7.86, 7.704], [2.838, 8.913, 1.433], [9.929, 9.123, 1.415], [6.916, 9.445, 10.575], [1.825, 0.962, 9.034], [3.353, 3.626, 7.609], [2.35, 9.558, 8.394], [4.366, 8.544, 10.322], [9.943, 0.958, 6.28], [5.332, 10.007, 1.594], [8.006, 2.913, 5.57], [11.013, 10.549, 8.36], [7.547, 6.214, 6.083], [8.565, 3.296, 0.216], [6.737, 7.608, 8.637], [6.972, 0.615, 9.153], [7.513, 5.603, 0.982], [9.681, 5.015, 7.132], [0.312, 4.104, 0.305], [6.78, 1.034, 0.416], [7.221, 5.014, 9.548], [5.467, 5.202, 7.417], [0.056, 6.79, 0.97], [0.059, 5.105, 3.137], [10.736, 3.45, 5.052], [4.702, 7.72, 7.136], [8.898, 2.904, 8.631], [8.345, 8.673, 4.722]]}}, "notes_on_the_results": {"known_limit": "A later test found that the cells of amorphous W₅₆B₂₆Mg₁₈ have partly unmixed. On average, Mg is 36% of the atoms in a cell's richer half and 4% in the other, where a random mix would give about 24% and 11%. The means over the cells may therefore depend on their size, and needn't be a uniform film's."}, "run_times": ["tight r²SCAN relaxation in our DFT code, 6 runs (100 atoms): 17 to 36 s each on 16 vCPUs (AMD EPYC, Intel Xeon).", "r²SCAN relaxations in our DFT code at a strain of each sign, 19 runs (100 atoms): 32 to 106 s each on 16 vCPUs (AMD EPYC, Intel Xeon)."]}